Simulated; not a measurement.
{"formula": "SrYAgS3", "space_group": "C2/m", "property": "elastic stiffness", "method": {"name": "r²SCAN, from the stresses under strains of about 1% with the atoms relaxed, at 0 K", "program": "dft", "known_error": "In our tests of r²SCAN on semiconductors and insulators without moments, the bulk modulus was typically 6% from the measured one (167 crystals), and the shear modulus 4%, mostly too high (57)."}, "notes": ["The constants are the independent ones, in Voigt's notation, with x along a and y in the plane of a and b.", "The first three moduli are a polycrystal's, as Hill's means of Reuss's and Voigt's bounds, and they give the sound speeds and the Debye temperature. The hydrostatic bulk modulus is a single crystal's, in the limit of zero pressure. The minimum conductivity is Cahill's estimate of what vibrations alone would carry in the same solid fully disordered, at high temperature, and isn't the crystal's.", "An elastically stable crystal can still have unstable vibrations.", "The remaining notes are on the crystal's structure and ground state.", "r²SCAN puts Cu's and Ag's filled d levels too high, so such a compound's gap is typically 0.6 to 1.1 eV too narrow, and can close."], "structure": {"cell": {"a": 17.332, "b": 3.971, "c": 8.362, "beta": 103.61}, "sites": [["Ag", "4i", 0.021, 0, 0.7119], ["Sr", "4i", 0.3668, 0, 0.9297], ["Y", "4i", 0.3354, 0, 0.4137], ["S", "2a", 0, 0, 0], ["S", "2d", 0, 0.5, 0.5], ["S", "4i", 0.1724, 0, 0.3614], ["S", "4i", 0.1802, 0, 0.819]], "relaxed_in": "r²SCAN", "starting_structure": "a calculated one, made by putting other elements into a structure from the Materials Project or the Crystallography Open Database and relaxing it with the learned potential PET-OMat"}, "values": {"bulk_modulus_GPa": 63.6, "shear_modulus_GPa": 31.4, "young_modulus_GPa": 80.9, "poisson_ratio": 0.29, "elastically_stable": true, "elastic_constants_GPa": {"C11": 108, "C12": 33.4, "C13": 44.5, "C22": 119, "C23": 42.9, "C33": 104, "C44": 34.9, "C55": 28.3, "C66": 25.6, "C15": 0.8, "C25": -1.1, "C35": -1.2, "C46": -0.7}, "density_g_per_cm3": 4.52, "hydrostatic_bulk_modulus_GPa": 63.6, "bulk_modulus_bounds_GPa": [63.6, 63.6], "shear_modulus_bounds_GPa": [31.0, 31.8], "universal_anisotropy_index": 0.13, "bulk_over_shear_modulus": 2.03, "young_moduli_along_x_y_z_GPa": [87.1, 98.4, 78.3], "linear_compressibilities_along_x_y_z_per_TPa": [5.57, 5.0, 5.15], "longitudinal_sound_speed_km_per_s": 4.83, "transverse_sound_speed_km_per_s": 2.64, "mean_sound_speed_km_per_s": 2.94, "debye_temperature_K": 306, "minimum_lattice_thermal_conductivity_W_per_m_K": 0.69}, "ground_state": {"method": "r²SCAN", "program": "dft", "energy_above_hull_meV_per_atom": 4, "magnetic_order": "none"}, "run_times": {"this_property": ["r²SCAN relaxation in a fixed cell for the elastic constants, 5 runs (12 atoms, 80 k-points): from 31 s (3 steps) to 1.8 min (5 steps) on 4 vCPUs (Intel Xeon), summing to 5.0 min.", "r²SCAN relaxation in a fixed cell for the elastic constants, 4 runs (12 atoms, 80 k-points): from 17 s to 21 s (both of those: 4 steps) on 16 vCPUs (AMD EPYC), summing to 74 s.", "Together these used 40 vCPU-minutes."]}}